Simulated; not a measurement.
{"formula": "Ba2GaTaO6", "space_group": "Fm-3m", "property": "band gap under pressure", "method": {"name": "r²SCAN, from cells of slightly less and more volume with the shape and atoms relaxed, at 0 K", "program": "dft", "known_error": "In our tests of r²SCAN on nine mostly stiff crystals without moments, the gap's dE/d ln V was on average 1.0 eV from the measured one and its dE/dP 7 meV per GPa, though a soft crystal's error per GPa can be many times that."}, "notes": ["The slopes leave out spin–orbit coupling, which can change them.", "The remaining notes are on the crystal's structure and ground state.", "In a wide-gap oxide of Ti, V, Nb, Ta, Mo or W, the gap in r²SCAN is typically 0 to 15% below the measured edge of absorption, by our tests.", "With spin–orbit coupling a gap in r²SCAN is usually too narrow, so it needn't be nearer the real one than the gap without."], "values": {"gap_slope_with_pressure_meV_per_GPa": 13.2, "gap_slope_with_log_volume_eV": -2.28, "least_direct_gap_slope_with_log_volume_eV": -2.28, "hydrostatic_bulk_modulus_GPa": 172}, "structure": {"cell": {"a": 8.062}, "sites": [["Ba", "8c", 0.25, 0.25, 0.25], ["Ga", "4a", 0, 0, 0], ["Ta", "4b", 0.5, 0.5, 0.5], ["O", "24e", 0.2518, 0, 0]], "relaxed_in": "r²SCAN", "starting_structure": "a calculated one from the Alexandria database"}, "ground_state": {"method": "r²SCAN", "program": "dft", "energy_above_hull_meV_per_atom": 0, "band_gap_eV": 4.46, "band_gap_with_spin_orbit_eV": 4.35, "magnetic_order": "none"}, "notes_on_the_results": {"notes": ["With 2% less and more volume (steps of 0.02 in ln V), and the shape and atoms relaxed, the pressure changes by +3.61 and −3.28 GPa, which is a bulk modulus of 172 GPa.", "The r²SCAN gap changes by +47 meV when squeezed and by −44 meV when stretched, so dE/d ln V is −2.28 eV and dE/dP is 13.2 meV per GPa.", "The gap stays direct, so the least direct gap has nearly the same slope."]}, "run_times": {"this_property": ["r²SCAN relaxation in a fixed cell, 3 runs (10 atoms, 7×7×7 k-mesh): from 10 s (2 steps) to 17 s (3 steps) on 4 vCPUs (AMD EPYC), summing to 41 s.", "r²SCAN single point with band energies, 3 runs (10 atoms, 4×4×4 k-mesh, bands at 22 k-points): 8 s each on 4 vCPUs (AMD EPYC), summing to 24 s.", "Together these used 4.3 vCPU-minutes."]}}